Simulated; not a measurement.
{"material": "amorphous SiO₂/largely crystalline HfO₂ with an oxide layer of 75% Ge and 25% Th", "family": "dipole layers between amorphous silica and largely crystalline hafnia", "design": {"dopant": "Ge", "codopant": "Th", "share": 25}, "added_cations_1e14_per_cm2": {"Ge": 5.44, "Th": 1.81}, "method": "Learned potentials made this structure. NEP89 quenched the two films, and PET-MAD relaxed them, and then, with every mass set to 25 u, melted the middle of the stack at 5000 K, held it at 3200 K for 4.5 ps, cooled it to 1400 K in 9 ps and then to 100 K, and relaxed it. r²SCAN at 500 eV (PAW, Γ point, dipole correction) then relaxed it for up to 12 steps, towards 0.12 eV/Å. Atoms tagged 0 stayed where the potentials put them, and those tagged 2 moved as one body. The undoped stacks' and crystalline oxides' values were calculated beforehand in the DFT code, with the same PAW files. A threshold shift is the vacuum step of a blank, which is the same stack with a layer of HfO₂, less this stack's.", "check_against_measurements": "This method missed its check: for six elements, differences between mean shifts were 0.32 V off, where 0.25 was allowed and predicting no change gives 0.44. That supports a large change's direction, and not its size. The other quantities are unchecked. No measured shift was compared for Ge. No measured shift was compared for Th.", "limits": "There is no silicon channel, gate metal or fixed charge, and the layer was put at the interface by hand. The potentials have no explicit long-range electrostatics. PET-MAD's energies favour large dipoles more than r²SCAN's do, so it probably exaggerates differences between layers. The slab's free faces can set its gap. The melt's height is fixed by an assumed volume for each oxide, which the added thickness mostly repeats.", "note": "This is one small glass. Its step scatters from glass to glass by 0.6 to 1.2 V, depending on the layer, so only the mean of many is a prediction. A state's shares are as the DFT code divides it among the atoms, and another division would give other shares.", "zero_of_the_shifts": "The blank only adds HfO₂ to HfO₂, which should shift nothing, yet its vacuum step lies 0.26 ± 0.05 V from that of the stack with no layer, for an unknown cause. So the zero of these shifts is unsure by about that much, and those from the blank were mostly more negative than the measured ones. This layer's mean shift is negative from the blank and positive from the stack with no layer, so the calculation doesn't show which way it moves a threshold.", "threshold_shift_of_all_cells_V": {"mean": -0.106, "standard_error": 0.07, "cells": 124, "mean_from_the_stack_with_no_layer": 0.166}, "r2SCAN": {"vacuum_step_hafnia_less_silica_eV": -1.58, "slab_gap_eV": 4.411, "highest_filled_state_shares": {"O": 0.96, "Si": 0.0, "Hf": 0.02, "Th": 0.0, "Ge": 0.01}, "lowest_empty_state_shares": {"O": 0.4, "Si": 0.0, "Hf": 0.6, "Th": 0.0, "Ge": 0.0}, "threshold_shift_V": 0.629, "largest_force_left_eV_per_angstrom": 0.096, "dopants": {"Ge": {"effective_coordination_number": 4.13, "oxygen_bond_angstrom": 1.758, "share_of_its_oxygens_on_Si": 0.26, "share_of_its_oxygens_on_Hf": 0.57}, "Th": {"effective_coordination_number": 4.85, "oxygen_bond_angstrom": 2.29, "share_of_its_oxygens_on_Si": 0.5, "share_of_its_oxygens_on_Hf": 0.33}}, "Si_O_Si_bridges": 43, "oxygens_on_one_Si": 10, "O_O_bonds": 0}, "structure_from_the_learned_potentials": {"cell_angstrom": [10.5, 10.5, 29.0], "elements": "O O O O Si O O Si O O O Si O O Si O O Si O O O O O O O O O O Si O Si O Si O O Si O Si O O O O Si O Si O O Si O O Si Si Si O O Si O O O O O Si Si O Si Si O Si Si Si O O O O O O O O O O Hf Hf Hf Hf Hf O Hf O O Hf Hf O O O O O O O O Hf O O O Hf Hf O Hf O O Hf Hf O Hf O O Hf O O O O O O Hf O O Hf Hf Hf O O Hf Hf Hf O Hf O O O O O O O O O O Th Ge O O O O Ge O O O Ge O Ge O Ge O Th O O O O Ge O", "tags": "010000101011000010001100101101100111011101101010101010001111111000110110212121212221211122121222221122121221111222212111122112112111222211111221111111111111111111111111", "positions_angstrom": [[1.927, 1.31, 7.666], [7.349, 0.363, 14.654], [3.949, 4.829, 5.895], [0.362, 1.265, 5.546], [1.901, 1.433, 6.034], [4.692, 8.739, 5.411], [6.466, 4.953, 10.251], [2.369, 4.428, 6.025], [9.399, 1.174, 11.484], [0.579, 6.617, 7.469], [0.683, 6.164, 11.988], [3.814, 5.053, 12.483], [9.398, 4.539, 7.246], [5.057, 4.369, 8.096], [8.849, 8.543, 6.091], [2.846, 0.21, 5.519], [0.379, 9.515, 11.765], [0.757, 1.27, 8.783], [10.086, 7.746, 5.37], [2.122, 8.178, 5.89], [6.481, 7.128, 11.648], [8.673, 5.559, 11.595], [7.41, 8.107, 5.458], [7.438, 3.297, 8.472], [3.825, 1.214, 11.612], [5.612, 6.641, 6.705], [4.955, 7.999, 9.672], [2.545, 8.707, 10.889], [5.364, 5.053, 6.665], [10.321, 3.688, 11.896], [2.856, 2.359, 12.323], [6.166, 9.104, 7.529], [8.04, 3.655, 6.994], [1.416, 1.602, 12.092], [0.019, 5.113, 9.602], [9.048, 8.171, 9.268], [9.86, 1.13, 7.978], [9.326, 10.046, 11.643], [2.861, 2.348, 13.922], [0.61, 2.463, 9.818], [2.357, 2.89, 5.472], [8.657, 9.43, 10.271], [7.406, 6.138, 10.796], [6.804, 4.389, 6.184], [0.112, 2.223, 11.346], [1.598, 4.3, 7.481], [1.802, 7.996, 13.82], [5.981, 8.136, 6.222], [6.34, 0.787, 11.995], [1.528, 5.65, 5.271], [5.281, 1.114, 10.793], [9.491, 1.085, 6.391], [6.086, 3.778, 9.23], [8.904, 10.156, 5.939], [3.611, 9.394, 7.717], [0.962, 7.053, 5.952], [3.126, 3.792, 11.656], [0.121, 7.945, 9.658], [8.07, 6.936, 9.566], [1.063, 10.378, 9.493], [5.494, 2.554, 10.091], [6.412, 1.158, 13.619], [4.959, 7.592, 11.264], [8.875, 8.168, 7.665], [4.966, 9.235, 8.608], [0.256, 5.11, 7.984], [4.004, 6.282, 11.464], [10.191, 5.158, 11.207], [3.306, 9.262, 6.118], [1.098, 9.029, 10.358], [5.192, 0.04, 9.59], [8.444, 2.309, 6.171], [2.446, 6.549, 23.667], [2.479, 0.185, 20.083], [2.442, 1.3, 23.67], [3.132, 9.725, 15.547], [5.944, 8.989, 23.726], [9.541, 4.585, 16.883], [4.191, 1.339, 21.716], [4.18, 0.292, 18.001], [9.444, 5.178, 22.196], [4.194, 2.592, 23.3], [0.695, 7.841, 23.298], [6.815, 6.978, 16.009], [7.693, 7.842, 23.297], [5.879, 8.018, 19.622], [0.694, 6.945, 19.503], [1.25, 5.846, 17.816], [7.693, 1.342, 21.715], [0.694, 2.591, 23.299], [0.674, 1.661, 19.666], [2.444, 8.99, 23.729], [8.099, 7.924, 14.952], [0.696, 4.063, 21.91], [0.69, 1.34, 21.714], [2.444, 3.74, 23.727], [9.443, 6.546, 23.668], [7.691, 6.591, 21.713], [4.178, 5.456, 18.162], [2.354, 9.544, 18.422], [5.942, 6.548, 23.668], [9.444, 3.737, 23.721], [0.701, 8.422, 18.033], [2.446, 10.428, 22.201], [9.484, 9.577, 18.134], [5.944, 1.299, 23.67], [5.944, 5.178, 22.197], [0.591, 3.36, 18.504], [9.376, 5.427, 19.703], [7.65, 6.885, 19.478], [4.193, 1.57, 19.636], [7.694, 9.314, 21.91], [5.944, 10.428, 22.2], [9.444, 8.986, 23.721], [5.944, 3.74, 23.725], [7.648, 1.671, 19.649], [4.192, 6.589, 21.711], [9.42, 7.95, 19.721], [7.769, 8.304, 17.898], [2.5, 2.702, 19.904], [5.975, 5.441, 20.04], [4.194, 4.062, 21.91], [4.194, 7.84, 23.298], [7.638, 0.372, 18.116], [7.748, 3.3, 18.247], [7.694, 2.592, 23.298], [6.091, 9.585, 18.299], [5.858, 4.213, 18.283], [4.194, 9.312, 21.911], [2.407, 5.498, 20.082], [2.51, 4.197, 18.468], [4.148, 6.858, 19.586], [9.446, 10.428, 22.198], [0.698, 9.314, 21.911], [2.444, 5.177, 22.198], [7.693, 4.064, 21.909], [5.906, 0.23, 20.067], [7.014, 5.882, 17.766], [5.874, 2.752, 19.768], [9.488, 0.208, 19.965], [9.531, 9.926, 16.126], [9.444, 1.296, 23.671], [0.693, 6.589, 21.713], [4.842, 6.986, 15.394], [3.854, 8.192, 17.805], [3.723, 1.887, 15.875], [9.39, 3.99, 18.582], [5.874, 9.096, 16.348], [5.398, 3.474, 15.94], [0.337, 5.795, 14.878], [4.114, 2.919, 18.002], [8.509, 9.583, 14.766], [6.967, 2.69, 13.684], [9.369, 2.727, 19.978], [2.434, 8.034, 19.849], [4.241, 8.471, 16.052], [7.167, 5.363, 14.945], [6.202, 4.048, 14.46], [4.945, 0.943, 14.275], [1.366, 6.349, 13.589], [2.051, 3.81, 16.393], [2.788, 9.667, 12.956], [2.802, 5.39, 13.693], [8.744, 9.538, 13.012], [5.179, 4.54, 13.129], [4.625, 8.737, 12.368], [0.666, 4.947, 16.353], [0.857, 0.466, 18.055]]}, "structure_after_r2SCAN": {"cell_angstrom": [10.5, 10.5, 29.0], "elements": "O O O O Si O O Si O O O Si O O Si O O Si O O O O O O O O O O Si O Si O Si O O Si O Si O O O O Si O Si O O Si O O Si Si Si O O Si O O O O O Si Si O Si Si O Si Si Si O O O O O O O O O O Hf Hf Hf Hf Hf O Hf O O Hf Hf O O O O O O O O Hf O O O Hf Hf O Hf O O Hf Hf O Hf O O Hf O O O O O O Hf O O Hf Hf Hf O O Hf Hf Hf O Hf O O O O O O O O O O Th Ge O O O O Ge O O O Ge O Ge O Ge O Th O O O O Ge O", "tags": "010000101011000010001100101101100111011101101010101010001111111000110110212121212221211122121222221122121221111222212111122112112111222211111221111111111111111111111111", "positions_angstrom": [[1.927, 1.31, 7.666], [7.21, 0.321, 14.599], [3.949, 4.829, 5.895], [0.362, 1.265, 5.546], [1.901, 1.433, 6.034], [4.692, 8.739, 5.411], [6.44, 4.927, 10.278], [2.369, 4.428, 6.025], [9.324, 1.198, 11.404], [0.579, 6.617, 7.469], [0.669, 6.177, 11.905], [3.703, 5.005, 12.422], [9.398, 4.539, 7.246], [5.057, 4.369, 8.096], [8.849, 8.543, 6.091], [2.846, 0.21, 5.519], [0.297, 9.52, 11.703], [0.757, 1.27, 8.783], [10.086, 7.746, 5.37], [2.122, 8.178, 5.89], [6.424, 7.114, 11.669], [8.648, 5.598, 11.572], [7.41, 8.107, 5.458], [7.438, 3.297, 8.472], [3.77, 1.23, 11.531], [5.612, 6.641, 6.705], [4.929, 7.996, 9.667], [2.453, 8.627, 10.834], [5.364, 5.053, 6.665], [10.272, 3.692, 11.866], [2.763, 2.355, 12.207], [6.166, 9.104, 7.529], [8.04, 3.655, 6.994], [1.346, 1.55, 11.977], [-0.022, 5.108, 9.584], [8.961, 8.166, 9.258], [9.86, 1.13, 7.978], [9.251, 10.074, 11.565], [2.697, 2.356, 13.802], [0.586, 2.489, 9.779], [2.357, 2.89, 5.472], [8.575, 9.459, 10.205], [7.352, 6.14, 10.799], [6.804, 4.389, 6.184], [0.045, 2.237, 11.289], [1.598, 4.3, 7.481], [1.73, 7.963, 13.803], [5.981, 8.136, 6.222], [6.304, 0.831, 11.953], [1.528, 5.65, 5.271], [5.243, 1.132, 10.755], [9.491, 1.085, 6.391], [6.083, 3.779, 9.222], [8.904, 10.156, 5.939], [3.611, 9.394, 7.717], [0.962, 7.053, 5.952], [2.972, 3.801, 11.544], [0.02, 7.913, 9.662], [7.955, 6.955, 9.546], [1.04, 10.357, 9.464], [5.449, 2.558, 10.048], [6.357, 1.2, 13.57], [4.912, 7.586, 11.26], [8.875, 8.168, 7.665], [4.966, 9.235, 8.608], [0.256, 5.11, 7.984], [3.969, 6.266, 11.463], [10.151, 5.166, 11.178], [3.306, 9.262, 6.118], [1.018, 8.994, 10.307], [5.19, 0.04, 9.573], [8.444, 2.309, 6.171], [2.145, 6.472, 23.478], [2.192, 0.114, 19.906], [2.141, 1.223, 23.481], [2.975, 9.78, 15.336], [5.643, 8.912, 23.537], [9.263, 4.496, 16.678], [3.89, 1.262, 21.527], [3.916, 0.206, 17.839], [9.144, 5.101, 22.007], [3.893, 2.516, 23.111], [0.394, 7.764, 23.108], [6.573, 6.995, 15.848], [7.392, 7.765, 23.108], [5.565, 7.951, 19.404], [0.404, 6.87, 19.327], [0.944, 5.77, 17.647], [7.392, 1.265, 21.526], [0.393, 2.514, 23.109], [0.387, 1.589, 19.488], [2.144, 8.913, 23.54], [7.89, 7.906, 14.805], [0.395, 3.986, 21.72], [0.389, 1.264, 21.525], [2.144, 3.664, 23.538], [9.142, 6.469, 23.479], [7.39, 6.515, 21.524], [3.882, 5.375, 17.984], [2.068, 9.467, 18.254], [5.641, 6.471, 23.479], [9.143, 3.66, 23.532], [0.417, 8.343, 17.881], [2.146, 10.351, 22.012], [9.209, 9.491, 17.994], [5.643, 1.222, 23.481], [5.643, 5.101, 22.008], [0.299, 3.278, 18.328], [9.074, 5.347, 19.503], [7.341, 6.801, 19.29], [3.905, 1.499, 19.461], [7.393, 9.238, 21.721], [5.643, 10.351, 22.011], [9.144, 8.909, 23.532], [5.644, 3.663, 23.535], [7.361, 1.618, 19.468], [3.891, 6.512, 21.522], [9.117, 7.868, 19.544], [7.487, 8.238, 17.71], [2.209, 2.633, 19.732], [5.686, 5.383, 19.852], [3.893, 3.986, 21.721], [3.893, 7.763, 23.109], [7.371, 0.309, 17.944], [7.467, 3.233, 18.07], [7.394, 2.516, 23.109], [5.827, 9.541, 18.129], [5.576, 4.136, 18.052], [3.893, 9.236, 21.722], [2.106, 5.428, 19.898], [2.215, 4.123, 18.296], [3.854, 6.776, 19.396], [9.145, 10.351, 22.009], [0.397, 9.237, 21.722], [2.144, 5.101, 22.008], [7.393, 3.987, 21.72], [5.622, 0.165, 19.891], [6.72, 5.821, 17.572], [5.583, 2.683, 19.564], [9.207, 0.134, 19.795], [9.383, 9.86, 16.006], [9.143, 1.219, 23.481], [0.392, 6.512, 21.524], [4.609, 6.968, 15.176], [3.502, 8.093, 17.561], [3.529, 1.85, 15.734], [9.105, 3.913, 18.383], [5.596, 9.065, 16.185], [5.271, 3.483, 15.894], [0.15, 5.766, 14.72], [3.813, 2.842, 17.83], [8.362, 9.543, 14.655], [6.986, 2.697, 13.708], [9.081, 2.655, 19.809], [2.158, 7.961, 19.671], [3.975, 8.426, 15.856], [6.976, 5.412, 14.767], [6.091, 4.02, 14.394], [4.865, 1.079, 14.178], [1.284, 6.332, 13.528], [1.78, 3.745, 16.232], [2.663, 9.657, 12.846], [2.699, 5.344, 13.639], [8.655, 9.569, 12.925], [5.008, 4.323, 13.052], [4.549, 8.762, 12.317], [0.389, 4.868, 16.177], [0.593, 0.393, 17.892]]}, "run_times": ["melt and quench of 2 cells with the learned potential PET-MAD, 64 runs (168 atoms): 2,076 to 5,942 s each on 4 vCPUs (AMD EPYC, Intel Xeon).", "r²SCAN relaxation, 127 runs (168 atoms): 163 to 1,431 s each on 16 vCPUs (AMD EPYC, Intel Xeon).", "HSE06 single point, 4 runs (168 atoms): 518 to 877 s each on 16 vCPUs (AMD EPYC, Intel Xeon)."]}